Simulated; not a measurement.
{"formula": "Cs2PtC2", "space_group": "P-3m1", "property": "large polarons", "method": {"name": "r²SCAN, by Fröhlich's model and Feynman's solution of it, from the band masses, the Born charges and the vibrations at Γ", "program": "dft", "known_error": "In our tests on six simple semiconductors and halides, the electrons' coupling lay within 20% of the value that follows from measurements in five (listed by Devreese, arXiv:cond-mat/0004497) and was half of it in CuCl (whose measured phonon we took from memory), and holes, edges of d or f bands and compounds of Pb, Bi or Po weren't tested."}, "notes": ["Spin–orbit coupling is left out. Where an edge is made of the levels of Pt, other than s levels, it can change that carrier's mass severalfold, and the other values change with the mass.", "Masses are in electron masses, at the polar phonons' energy from each band edge, and α is the Fröhlich coupling. The model leaves out short-range forces, which can trap a carrier whatever its α.", "Here k is in the reciprocal vectors of the cell that is given.", "The remaining notes are on the crystal's structure and ground state.", "In an intermetallic compound, boride, carbide or silicide of a transition metal, the gap in r²SCAN can be too wide as well as too narrow.", "With spin–orbit coupling a gap in r²SCAN is usually too narrow, so it needn't be nearer the real one than the gap without."], "caution": "Some of these results are doubtful; see the notes after them.", "structure": {"cell": {"a": 5.69, "c": 5.216}, "sites": [["Cs", "2d", "1/3", "2/3", 0.2757], ["Pt", "1a", 0, 0, 0], ["C", "2c", 0, 0, 0.3786]], "relaxed_in": "r²SCAN", "starting_structure": "a measured one from the Crystallography Open Database"}, "values": {"electron_frohlich_coupling": null, "electron_polaron_binding_meV": null, "electron_polaron_mass_m_e": null, "hole_frohlich_coupling": null, "hole_polaron_binding_meV": null, "hole_polaron_mass_m_e": null, "mean_longitudinal_polar_phonon_meV": null}, "ground_state": {"method": "r²SCAN", "program": "dft", "energy_above_hull_meV_per_atom": 0, "magnetic_order": "none"}, "notes_on_the_results": {"notes": ["A polar vibration is so soft that the coupling depends on small errors in the forces. The lowest polar one lies at 27 cm⁻¹, and its kinetic energy is 49% Pt and 45% Cs. Adding (2.5 meV)² to the square of each vibration's energy changes the coupling by more than our limit of 8%.", "ε∞ is 6.27 and ε₀ is 13.5, and 1/ε∞ − 1/ε₀, as a mean over directions, is 0.0924. The longitudinal polar modes that screen most lie between 4 and 13 meV. One mean stands for them only roughly. Of all this, only ε∞ counts as a value.", "Electrons, at A: the conductivity mass is 0.34, and α uses ⟨√m⟩² = 0.45, over 2 bands. Summed over the polar modes, α is 2.54, and with a mean phonon of 10 meV the length √(ħ/2mω) is 28.6 Å. The polaron is bound by 27.4 meV, and its mass is 0.69. With the band's anisotropy, the coupling is taken to add to the polaron's mass as α = 3.25 would in a round band. The bands' mixing, which is left out, would make the polaron heavier. By direction and band, the masses run from about 0.14 to 1.2 or more, so one mass stands for them only roughly. Another valley at L, 0.10 eV further from the gap, is left out. None of these numbers for the electrons counts as a value, since they rest on that soft vibration.", "Holes, at L: the conductivity mass is 0.44, and α uses ⟨√m⟩² = 0.90. Summed over the polar modes, α is 3.67, and with a mean phonon of 11 meV the length √(ħ/2mω) is 19.5 Å. The polaron is bound by 43.2 meV, and its mass is 4.6. With the band's anisotropy, the coupling is taken to add to the polaron's mass as α = 6.61 would in a round band. By direction and band, the masses run from about 0.14 to 4.8 or more, so one mass stands for them only roughly. The polaron's mass is unsure, since at so strong a coupling it rises steeply with any error in α, and the carrier may trap itself. At 0.40 Å⁻¹ from this edge the band is still within 0.04 eV of it, where even the heaviest fitted mass would put it 0.13 eV away. So the band is flatter along that way than the model takes it to be, or has another valley there, and these carriers' values are rough. Another valley at a point near k = (0.01, 0.01, 0.5), 0.07 eV further from the gap, is left out. None of these numbers for the holes counts as a value, since they rest on that soft vibration.", "With so narrow a calculated gap, ε∞ and a light band's mass can be far off, and the polarons' values with them."]}, "run_times": {"this_property": ["r²SCAN DFPT Γ-point phonons, permittivity and Born charges with their ground state (5 atoms, 180 k-points, 9×9×9 k-mesh for the density and further k-points of its own for the field's response): 30 s on 16 vCPUs (AMD EPYC).", "r²SCAN DFPT Γ-point phonons with their ground state (5 atoms, 750 k-points): 24 s on 16 vCPUs (AMD EPYC).", "r²SCAN single point with band energies, 8 runs (5 atoms, 80 k-points): from 4 s (bands at 1 k-point) to 7 s (bands at 41 k-points) on 4 vCPUs (AMD EPYC), summing to 48 s.", "Together these used 18 vCPU-minutes."]}}